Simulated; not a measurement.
{"formula": "Y2TiPt3Ge4", "space_group": "P-4m2", "property": "electric field gradients and quadrupole couplings", "method": {"name": "r²SCAN", "program": "dft", "known_error": "These runs use's own PAW data, which differ from the ground state's."}, "notes": ["The gradients are for atoms at rest. Vzz is the tensor's principal value of largest size. A coupling is the size of eQVzz/h, for the isotope's tabulated quadrupole moment Q (Stone, IAEA, INDC(NDS)-0833, 2021). A site's number counts its element's sites in the structure's order.", "Spin–orbit coupling is left out, which can move the gradients at and beside Pt. In our tests it moved some heavy elements' by next to nothing, and Bi's in Bi₂Se₃ by over half."], "caution": "Some of these results are doubtful; see the notes after them.", "values": {"sites": {"Y": {"Vzz_1e21_V_per_m2": 3.49, "asymmetry": 0.58}, "Ti": {"Vzz_1e21_V_per_m2": 0.03}, "Pt1": {"Vzz_1e21_V_per_m2": 14.9, "asymmetry": 0.0, "Vzz_axis": "along c"}, "Pt2": {"Vzz_1e21_V_per_m2": -8.02, "asymmetry": 0.64, "Vzz_axis": "along c (towards a neighbouring Ge)"}, "Ge1": {"Vzz_1e21_V_per_m2": -6.68, "asymmetry": 0.0, "isotope": "73Ge", "quadrupole_coupling_size_MHz": 31.7, "highest_NQR_line_MHz": 5.28}, "Ge2": {"Vzz_1e21_V_per_m2": -6.89, "asymmetry": 0.0, "isotope": "73Ge", "quadrupole_coupling_size_MHz": 32.7, "highest_NQR_line_MHz": 5.44}, "Ge3": {"Vzz_1e21_V_per_m2": 7.84, "asymmetry": 0.91, "isotope": "73Ge", "quadrupole_coupling_size_MHz": 37.1, "highest_NQR_line_MHz": 5.76}}}, "structure": {"cell": {"a": 4.123, "c": 10.929}, "sites": [["Y", "2g", 0, 0.5, 0.2528], ["Ti", "1a", 0, 0, 0], ["Pt", "1b", 0.5, 0.5, 0], ["Pt", "2g", 0, 0.5, 0.6323], ["Ge", "1c", 0.5, 0.5, 0.5], ["Ge", "1d", 0, 0, 0.5], ["Ge", "2g", 0, 0.5, 0.8576]], "relaxed_in": "r²SCAN", "starting_structure": "a calculated one from the Alexandria database"}, "ground_state": {"method": "r²SCAN", "program": "dft", "energy_above_hull_meV_per_atom": 102, "magnetic_order": "none"}, "notes_on_the_results": {"notes": ["By Löwdin's projections in the DFT code, Pt1's d orbitals hold 8.95 electrons, and dxy + dx²−y² − (dxz + dyz)/2 − dz² is 0.00, with z along the axis of Vzz; Pt2's d orbitals hold 8.98 electrons, and dxy + dx²−y² − (dxz + dyz)/2 − dz² is −0.02, with z along the axis of Vzz. These counts move charge from anions to cations, so they compare only between sites with like neighbours, and to about 0.03 electron. A positive imbalance makes Vzz more positive, but uneven p orbitals, which aren't counted, often outweigh it.", "The gradient at Pt1 and Pt2 is what is left of large parts that cancel.", "At Y, Ti, Ge1, Ge2 and Ge3, a coarser mesh of k-points may change the gradient by up to a quarter, or by 0.04 × 10²¹ V/m² where it is small.", "We haven't compared a gradient at Pt1 and Pt2 with measurement, so the known error doesn't cover it.", "At Ti the asymmetry comes out as 0.00, and 49Ti's coupling and highest NQR line as 0.191 and 0.041 MHz. Only Vzz is given as a value, and it shows only that the gradient is near zero, since in a metal so small a one may be mostly the k-mesh's noise.", "Where the asymmetry is near 1, Vzz's sign and axis say little."]}, "run_times": {"this_property": ["r²SCAN single point with electric field gradients (10 atoms, 2,250 k-points): 1.9 min on 4 vCPUs (Intel Xeon).", "r²SCAN single point with electric field gradients on a coarser k-mesh as a check (10 atoms, 968 k-points): 87 s on 4 vCPUs (Intel Xeon).", "r²SCAN single point (10 atoms, 486 k-points): 73 s on 4 vCPUs (Intel Xeon).", "Together these used 18 vCPU-minutes."]}}